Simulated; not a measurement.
{"formula": "CuMgRhO4", "space_group": "Imma", "property": "lattice thermal conductivity", "of": {"temperature_K": 600}, "method": {"name": "the phonons' Boltzmann equation with three-phonon, four-phonon and isotope scattering but none by electrons or spins, and wave-like tunnelling between branches, on forces from r²SCAN", "program": "The DFT code, phono3py 4.13 and FourPhonon 1.3, with our own scripts for the force constants", "known_error": "In our test on six metals, against the lattice's part in published calculations that have the electrons' scattering, three came within 15% and three were about 2 to 4 times too high, and four carbides and nitrides that we checked for their high values were 4 to 9 times too high."}, "notes": ["The crystal is taken as perfectly ordered, and any mixing of its elements on one kind of site, as in a solid solution, would usually lower the conductivity, and greatly if their masses differ widely.", "The conductivity is a mean over directions, for the perfect lattice as it is at 0 K, whether or not that survives to this temperature.", "The force constants were fitted to the forces in 100 randomly displaced supercells, without the long-range forces of Born charges, which need a gap.", "The forces are those of the ferromagnetic state that was calculated, at 0 K. Heat that the spins carry is left out, and so is their scattering of phonons. That scattering would lower the lattice's part, above all where the spins are disordered.", "In r²SCAN the crystal has no gap, or one of under 0.1 eV. Heat that electrons carry, which is most of a good metal's, is left out, and so is their scattering of phonons. In our test, InAs, InSb and black phosphorus, whose calculated gaps are under 0.1 eV, came within 13% of their measured conductivities. Cu, TiC and θ-TaN came within 15% of the lattice's part in published calculations that have that scattering, but W was 4 times as high. Al was about 2 to 3.5 times as high as published even without it. TiN, HfN, TaC and NbC, which were checked for their high values, were 4 to 9 times as high as published lattice parts.", "The strongest bonds set the cubic forces' share, which says little of a loosely held atom.", "The carriers' medians are weighted by the heat that each mode carries, and that of the free path needn't be the product of the other two. These medians follow whichever modes still carry the heat, so more scattering can raise them.", "Branches are counted from the lowest at each wavevector.", "The phonons' mesh has 630 wavevectors, and a listed mode's share of the heat is that of all its equivalent wavevectors together. The modes nearest Γ also stand for the longer waves that the mesh misses, so their shares, and those of the lowest frequencies, depend on the mesh.", "Tunnelling between branches is in the conductivity, and is left out of the shares of the heat and of the medians.", "An element's sites are numbered in the order in which the structure lists them.", "The heat capacity and the diffusivity too are the vibrations' alone.", "The supercells' electrons are smeared by 0.2 eV, which weakens any anomaly that comes from the Fermi surface.", "Wavevectors q are in the reciprocal axes of the conventional cell.", "The remaining notes are on the crystal's structure and ground state.", "r²SCAN binds monovalent Cu in oxides too weakly against divalent Cu and the metal, by about 0.1 eV for each Cu atom in our test against measurement. So it makes Cu₂O unstable against CuO and Cu, though the real one is stable.", "Without a U, r²SCAN can turn an insulating oxide or halide with moments into a metal.", "r²SCAN can give a metal moments that are too large, or that the real one lacks, and can choose the wrong order."], "caution": "The crystal's structure or ground state is in some doubt; see the notes after the results.", "structure": {"cell": {"a": 5.895, "b": 6.03, "c": 8.42}, "sites": [["Cu", "4c", 0.25, 0.25, 0.25], ["Mg", "4e", 0, 0.25, 0.6293], ["Rh", "4a", 0, 0, 0], ["O", "8h", 0, 0.0232, 0.2401], ["O", "8i", 0.2291, 0.25, 1.0103]], "relaxed_in": "r²SCAN", "starting_structure": "a calculated one from the Alexandria database"}, "values": {"conductivity_W_per_m_K": 9.3, "conductivity_by_axis_W_per_m_K": {"a": 8.8, "b": 11, "c": 8.2}, "isotopically_pure_conductivity_W_per_m_K": 9.3, "conductivity_in_100_nm_grains_W_per_m_K": 5.7, "conductivity_by_axis_within_one_100_nm_grain_W_per_m_K": {"a": 5.1, "b": 7.0, "c": 5.1}, "frequency_below_which_heat_is_carried_in_100_nm_grains_cm-1": {"50%": 89, "90%": 229}, "percent_of_heat_by_the_lowest_three_branches_in_100_nm_grains": 77, "lattice_thermal_diffusivity_mm2_per_s": 2.6, "isochoric_heat_capacity_MJ_per_m3_K": 3.59, "heat_carriers": {"median_free_path_nm": 52, "median_speed_km_per_s": 3.6, "median_lifetime_ps": 13, "percent_of_heat_capacity_that_carries_half_the_heat": 0.54}, "frequency_below_which_heat_is_carried_cm-1": {"50%": 67, "90%": 180}, "percent_of_heat_by_frequency_cm-1": {"0 to 50": 33, "50 to 100": 41, "100 to 150": 13, "150 to 200": 6, "200 to 250": 2, "250 to 300": 2, "over 300": 3}, "percent_of_heat_by_branch": {"1": 23, "2": 43, "3": 21, "4": 1, "5": 2, "6": 3, "7 to 42": 9}, "modes_that_carry_the_most_heat": [{"branch": 2, "at": "q = (1/9, 0, 0)", "equivalent_wavevectors": 2, "frequency_cm-1": 23, "speed_km_per_s": 3.7, "lifetime_ps": 180, "percent_of_heat": 3.7}, {"branch": 2, "at": "q = (0, 1/7, 0)", "equivalent_wavevectors": 2, "frequency_cm-1": 30, "speed_km_per_s": 3.7, "lifetime_ps": 100, "percent_of_heat": 3.0}, {"branch": 2, "at": "q = (1/9, 1/7, 1/5)", "equivalent_wavevectors": 8, "frequency_cm-1": 48, "speed_km_per_s": 3.8, "lifetime_ps": 36, "percent_of_heat": 2.9}, {"branch": 3, "at": "q = (1/9, 0, 0)", "equivalent_wavevectors": 2, "frequency_cm-1": 42, "speed_km_per_s": 6.6, "lifetime_ps": 43, "percent_of_heat": 2.7}, {"branch": 2, "at": "q = (1/9, 1/7, 0)", "equivalent_wavevectors": 4, "frequency_cm-1": 38, "speed_km_per_s": 3.7, "lifetime_ps": 61, "percent_of_heat": 2.6}, {"branch": 2, "at": "q = (0, 0, 1/5)", "equivalent_wavevectors": 2, "frequency_cm-1": 30, "speed_km_per_s": 3.7, "lifetime_ps": 89, "percent_of_heat": 2.5}, {"branch": 3, "at": "q = (0, 1/7, 0)", "equivalent_wavevectors": 2, "frequency_cm-1": 57, "speed_km_per_s": 7.1, "lifetime_ps": 24, "percent_of_heat": 2.4}, {"branch": 1, "at": "q = (0, 0, 1/5)", "equivalent_wavevectors": 2, "frequency_cm-1": 29, "speed_km_per_s": 3.6, "lifetime_ps": 91, "percent_of_heat": 2.4}], "heat_capacity_weighted_anharmonic_linewidth_percent_of_frequency": 2.8, "cubic_forces_at_classical_thermal_displacements_percent_of_harmonic": 23, "four_phonon_percent_of_heat_carrying_phonons_scattering": 7, "tunnelling_percent_of_conductivity": 6}, "ground_state": {"method": "r²SCAN", "program": "dft", "energy_above_hull_meV_per_atom": 64, "magnetic_order": "ferromagnetic", "kind_of_order_is_decided_in_this_method": false}, "notes_on_the_results": {"notes": ["The conductivity would be 7% higher without four-phonon scattering, and unchanged in the relaxation-time approximation.", "Our own correction for the longest sound waves, which phono3py's mesh samples poorly, gives 14% of the conductivity.", "The grains' walls are taken to scatter every phonon. The conductivity in grains includes 0.53 W/(m K) of tunnelling, which was calculated again with the walls' scattering added to the modes' widths. The values by axis within one grain include tunnelling.", "Tunnelling isn't calculated again for the mean values without four-phonon scattering and with one isotope of each element, but is held at 0.53 W/(m K).", "By the fitted force constants, the lowest optical mode at Γ is 168 cm⁻¹, with 64% of its kinetic energy on Rh, 19% on Cu and 17% on O (14% on O1); and the lowest mode of the waves that double the cell, at q = (1/2, 0, 1/2), is 82 cm⁻¹, with 53% of its kinetic energy on Rh, 25% on O (13% on O1 and 12% on O2) and 16% on Cu. A mode can be low because its atoms are heavy, so these shares needn't show which atom is held most loosely.", "A separate calculation of its harmonic spectrum, by frozen waves, found no imaginary mode at its own wavevectors.", "The remaining notes are on the crystal's structure and ground state.", "The crystal's relaxation moved far from the starting structure.", "The magnetic order is undecided, since the lowest states are too close to rank with confidence."]}, "run_times": {"this_property": ["Drawing of randomly displaced supercells: 3 s on 4 vCPUs (Intel Xeon).", "r²SCAN single point, 104 runs (spin-polarised): from 26 s (42 atoms, 36 k-points) to 4.1 min (70 atoms, 3×3×3 k-mesh) on 16 vCPUs, summing to 1.9 h.", "phono3py and FourPhonon, phonon Boltzmann transport with three-phonon scattering and randomly sampled four-phonon processes, after a fit of force constants to given forces (14 atoms, 630 three-phonon q-points): 4.1 min on 16 vCPUs (Intel Xeon).", "Together these used 32 vCPU-hours."]}}